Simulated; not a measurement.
{"material": "amorphous B₄₂Zn₄₀Si₁₈ oxide", "nominal_atomic_percent": {"B": 17.57, "O": 58.16, "Si": 7.53, "Zn": 16.74}, "how_its_cells_were_made": "The learned potential PET-MAD-S 1.6 cooled 6 melts of about 102 atoms (starting temperature 2700 to 3400 K) at 74 to 94 K/ps, with its pressure corrected to DFT's, to 45% of their starting temperature, and then to 300 K in a few ps. VASP, in r²SCAN+rVV10 without spin, then relaxed each glass's atoms and volume at 0 K. Springs kept the hot anions from pairing. So fast a quench leaves more disorder than a real glass has, and the composition may really crystallise or unmix.", "cells": 6, "density": {"method": "The volume that VASP's r²SCAN+rVV10 gave after the learned potential's quench.", "known_error": "It was 4% from the measured density (root mean square) in 45 oxide glasses and dense films.", "g_per_cm3": 3.48}, "thermal_conductivity": {"method": "Calculated by the harmonic theory of Allen and Feldman, in r²SCAN+rVV10 without spin, by our plane-wave PAW DFT code. That relaxed each cell's atoms again at its volume, to 0.003 eV/Å, and found its force constants by perturbation theory, at 500 eV and Γ. They were interpolated to 4×4×4 wavevectors, with the long-ranged forces of the Born charges. A mode's diffusivity sums its couplings to the others by the heat flux, and we gave that sum's delta function a Gaussian's standard deviation of 1.4 to 1.5 meV, which is four spacings of the lower half of the modes. The modes have Bose–Einstein statistics, and the structure is frozen at every temperature. Anharmonicity, the long free paths of sound waves, any electrons' heat and a film's interfaces are left out.", "known_error": "It usually reads low, and it failed its check on films. For about 55 bulk oxide glasses at room temperature, it gave a median 0.8 of the measured value, and 0.65 to 1.1 for eight in ten. About a quarter of those were measured as diffusivities, which we multiplied by our own heat capacities. For 19 oxide and nitride films the median was 0.8 too, but that range was 0.5 to 1.6, and it predicted the changes between one laboratory's films no better than assuming none. In–Zn and In–Ga–Zn oxides read 0.45 to 0.75, and no oxide of Hf or Zr could be checked. Other temperatures are nearly unchecked, and the cold values can be much lower still, as Si₃N₄'s was at 100 K.", "numerical_tests": "In tests on three to fourteen oxide cells each, other k-points, a higher cutoff or HSE06 moved the value at 300 K by under 2%. Twice the atoms moved Al₂O₃'s by 2%, and SiO₂'s by −1 ± 8%. VASP's force constants, with our own sum, agreed within 3% in two cells.", "at_300_k_w_per_m_k": 0.644, "its_standard_error_over_the_cells": 0.02, "by_cell_at_300_k_w_per_m_k": {"1": 0.674, "2": 0.685, "3": 0.58, "4": 0.647, "5": 0.615, "6": 0.663}, "thermal_diffusivity_at_300_k_mm2_per_s": 0.291, "by_temperature_w_per_m_k": {"100 K": 0.373, "150 K": 0.481, "200 K": 0.553, "250 K": 0.605, "300 K": 0.644, "400 K": 0.7, "500 K": 0.738, "600 K": 0.764}}, "minimum_thermal_conductivity": {"method": "Cahill and Pohl's formula, for comparison, with the speeds of sound from Voigt's averages of VASP's r²SCAN+rVV10 elastic constants. For those a learned potential proposed how the ions follow a strain.", "known_error": "For about 75 oxides and nitrides, the value at 300 K was a median 1.0 times the measured one, and 0.7 to 1.6 for eight in ten. Such cells' Young's moduli average about a fifth under the measured ones, so the speeds are probably a tenth low.", "longitudinal_and_transverse_speeds_km_per_s": [5.43, 2.88], "at_300_k_w_per_m_k": 1.1, "at_high_temperature_w_per_m_k": 1.2}, "thermodynamics": {"method": "Our harmonic sums over the same r²SCAN+rVV10 modes of our DFT code, at constant volume.", "known_error": "They weren't checked against measurements. They leave out anharmonicity, expansion, the glass transition and the configurational entropy.", "heat_capacity_j_per_g_k": {"100 K": 0.266, "150 K": 0.387, "200 K": 0.485, "250 K": 0.568, "300 K": 0.636, "400 K": 0.741, "500 K": 0.813, "600 K": 0.864}, "vibrational_entropy_at_300_k_j_per_k_and_mole_of_atoms": 16.3, "zero_point_energy_mev_per_atom": 100.0}, "vibrations": {"method": "Our sums over the same harmonic r²SCAN+rVV10 modes and Allen–Feldman diffusivities of our DFT code, with the cells pooled. A participation ratio is 1 where all atoms share a mode's energy equally.", "known_error": "They weren't checked against measurements. In four cells of various glasses, VASP's wavenumbers agreed within about 5 cm⁻¹ (root mean square). So small a cell describes the lowest band poorly, and overstates a localised mode's participation ratio.", "columns": ["per cent of the modes", "their mean diffusivity in mm²/s", "per cent of the conductivity at 300 K", "their mean participation ratio at Γ", "per cent of the infrared intensity at Γ, by the Born charges of every cell"], "by_wavenumber_per_cm": {"0 to 100": [8.4, 0.541, 24.9, 0.24, 0.4], "100 to 200": [16.0, 0.39, 33.3, 0.32, 2.1], "200 to 300": [12.0, 0.291, 17.4, 0.35, 3.1], "300 to 400": [9.1, 0.22, 8.9, 0.34, 3.1], "400 to 500": [8.6, 0.177, 5.9, 0.29, 3.7], "500 to 600": [7.9, 0.14, 3.6, 0.24, 5.3], "600 to 700": [8.0, 0.099, 2.1, 0.19, 5.2], "700 to 800": [5.5, 0.112, 1.3, 0.19, 4.5], "800 to 900": [3.7, 0.119, 0.7, 0.15, 6.1], "900 to 1000": [5.0, 0.119, 0.7, 0.12, 11.3], "1000 to 1100": [4.1, 0.112, 0.4, 0.12, 9.2], "1100 to 1200": [2.5, 0.09, 0.2, 0.09, 7.3], "1200 to 1300": [3.1, 0.127, 0.2, 0.08, 13.8], "1300 to 1400": [3.6, 0.224, 0.3, 0.1, 16.5], "1400 to 1500": [2.3, 0.206, 0.1, 0.07, 7.3], "1500 to 1600": [0.3, 0.07, 0.0, 0.03, 1.2]}}, "dielectric_response": {"method": "Perturbation theory in r²SCAN+rVV10 by our DFT code, on a shifted 2×2×2 mesh, with the ions' part from the harmonic modes at Γ. One soft mode can dominate that part in a cell, so these are medians over every cell.", "known_error": "These weren't themselves checked against measurements. In 356 oxide cells both constants were a median 2% above those of a method in VASP, whose static constant erred by about 25% against measured oxides. That one was 1.6 to 1.8 times too high for five of nine films with much La or Zr, and only 0.4 to 0.6 of the four highest measured constants, those of Nb₂O₅, SrTa₂O₆, LaLuO₃ and a bismuth borate.", "electronic_dielectric_constant": 2.8, "static_dielectric_constant": 7.28, "mean_born_charges_e": {"B": 2.29, "O": -1.71, "Si": 3.23, "Zn": 2.1}}, "run_times": ["r²SCAN+rVV10 relaxation, perturbation theory with a field and Allen–Feldman sums in our DFT code, 6 runs (100 to 103 atoms): 393 to 514 s each on 16 vCPUs (AMD EPYC)."]}